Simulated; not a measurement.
{"material": "amorphous SiO₂/largely crystalline HfO₂ with an oxide layer of 50% B and 50% Sr", "family": "dipole layers between amorphous silica and largely crystalline hafnia", "design": {"dopant": "B", "codopant": "Sr", "share": 50}, "added_cations_1e14_per_cm2": {"B": 3.63, "Sr": 3.63}, "method": "Learned potentials made this structure. NEP89 quenched the two films, and PET-MAD relaxed them, and then, with every mass set to 25 u, melted the middle of the stack at 5000 K, held it at 3200 K for 4.5 ps, cooled it to 1400 K in 9 ps and then to 100 K, and relaxed it. r²SCAN at 500 eV (PAW, Γ point, dipole correction) then relaxed it for up to 12 steps, towards 0.12 eV/Å. Atoms tagged 0 stayed where the potentials put them, and those tagged 2 moved as one body. The undoped stacks' and crystalline oxides' values were calculated beforehand in the DFT code, with the same PAW files. A threshold shift is the vacuum step of a blank, which is the same stack with a layer of HfO₂, less this stack's.", "check_against_measurements": "This method missed its check: for six elements, differences between mean shifts were 0.32 V off, where 0.25 was allowed and predicting no change gives 0.44. That supports a large change's direction, and not its size. The other quantities are unchecked. No measured shift was compared for B. Measured with Sr alone, in other stacks: the most negative of five caps of unknown dose (Kirsch et al., Applied Physics Letters, 2008), whose shifts were 0.25 to 0.6 V in size (Sivasubramani et al., VLSI Symposium 2007).", "limits": "There is no silicon channel, gate metal or fixed charge, and the layer was put at the interface by hand. The potentials have no explicit long-range electrostatics. PET-MAD's energies favour large dipoles more than r²SCAN's do, so it probably exaggerates differences between layers. The slab's free faces can set its gap. The melt's height is fixed by an assumed volume for each oxide, which the added thickness mostly repeats.", "note": "This is one small glass. Its step scatters from glass to glass by 0.6 to 1.2 V, depending on the layer, so only the mean of many is a prediction. A state's shares are as the DFT code divides it among the atoms, and another division would give other shares.", "zero_of_the_shifts": "The blank only adds HfO₂ to HfO₂, which should shift nothing, yet its vacuum step lies 0.26 ± 0.05 V from that of the stack with no layer, for an unknown cause. So the zero of these shifts is unsure by about that much, and those from the blank were mostly more negative than the measured ones.", "threshold_shift_of_all_cells_V": {"mean": -0.779, "standard_error": 0.09, "cells": 127, "mean_from_the_stack_with_no_layer": -0.516}, "r2SCAN": {"vacuum_step_hafnia_less_silica_eV": -1.412, "slab_gap_eV": 3.9, "highest_filled_state_shares": {"O": 0.94, "Si": 0.04, "Hf": 0.0, "Sr": 0.02, "B": 0.0}, "lowest_empty_state_shares": {"O": 0.39, "Si": 0.0, "Hf": 0.61, "Sr": 0.0, "B": 0.0}, "threshold_shift_V": 0.386, "largest_force_left_eV_per_angstrom": 0.08, "dopants": {"B": {"effective_coordination_number": 2.97, "oxygen_bond_angstrom": 1.37, "share_of_its_oxygens_on_Si": 0.36, "share_of_its_oxygens_on_Hf": 0.45}, "Sr": {"effective_coordination_number": 5.14, "oxygen_bond_angstrom": 2.566, "share_of_its_oxygens_on_Si": 0.65, "share_of_its_oxygens_on_Hf": 0.4}}, "Si_O_Si_bridges": 43, "oxygens_on_one_Si": 10, "O_O_bonds": 0}, "structure_from_the_learned_potentials": {"cell_angstrom": [10.5, 10.5, 29.0], "elements": "O Si O Si O O O O O O Si O Si O O O O Si O Si O O O Si O O Si O O O O Si Si Si O O Si O Si O O O O O O O Si Si Si O Si O Si Si O Si O O O O Si O Si Si O O O O O O Si O O Hf O O O O O O O Hf O O Hf O O Hf Hf Hf Hf O O O O O Hf O O O O O Hf O Hf Hf Hf O Hf O Hf Hf O O O Hf O Hf Hf O O O O Hf O O O O O O Hf O O Hf O O Hf O O Hf Hf O O O Sr O B O O O O B O B O O Sr O B Sr Sr O", "tags": "100011000101101101011011100110011111000111001110001001111000010000000100112112122211122211122211212112212121122112112112212212222112221121122211111111111111111111", "positions_angstrom": [[1.128, 3.141, 10.534], [8.499, 0.38, 6.53], [6.005, 5.307, 8.122], [9.253, 5.872, 7.065], [6.47, 2.165, 12.085], [6.972, 3.534, 9.938], [2.183, 1.842, 8.31], [8.112, 10.235, 7.973], [0.698, 2.908, 6.39], [6.074, 9.115, 9.617], [9.8, 2.844, 7.237], [7.67, 6.088, 10.536], [1.025, 1.902, 9.419], [5.594, 0.103, 7.503], [2.288, 5.565, 10.534], [8.027, 0.569, 13.604], [1.512, 9.627, 7.979], [5.179, 8.594, 10.9], [10.091, 1.973, 8.574], [9.079, 6.412, 9.948], [4.498, 4.396, 9.956], [7.318, 10.379, 5.518], [8.927, 2.083, 11.148], [3.877, 5.634, 10.818], [5.893, 8.361, 12.317], [7.854, 5.862, 6.232], [1.434, 7.113, 6.215], [10.449, 10.151, 14.292], [2.274, 8.507, 9.964], [1.994, 0.681, 5.95], [9.397, 4.352, 7.603], [1.128, 9.118, 13.722], [9.03, 0.311, 14.897], [0.907, 4.772, 10.764], [9.029, 6.191, 13.785], [3.966, 9.792, 11.166], [5.011, 2.874, 6.315], [5.503, 6.865, 6.014], [4.252, 7.87, 6.022], [9.812, 7.271, 11.256], [2.61, 9.184, 14.414], [1.482, 0.654, 10.383], [9.069, 6.907, 8.328], [4.816, 9.271, 5.306], [0.622, 7.605, 13.537], [4.507, 7.102, 10.476], [7.408, 2.18, 10.725], [2.5, 8.381, 8.371], [2.096, 2.129, 6.706], [8.59, 2.023, 6.507], [2.354, 9.822, 10.907], [5.71, 4.23, 5.734], [5.738, 3.947, 8.998], [10.188, 6.556, 12.677], [10.228, 5.229, 9.813], [6.866, 1.812, 13.601], [2.672, 4.759, 14.126], [1.685, 7.072, 7.835], [0.053, 6.23, 6.097], [9.991, 10.393, 6.224], [1.025, 9.971, 6.449], [6.805, 1.026, 9.776], [6.66, 10.376, 8.685], [6.28, 5.552, 6.521], [3.852, 8.416, 7.489], [5.303, 1.534, 5.433], [3.381, 3.003, 6.281], [5.571, 2.79, 7.859], [1.128, 8.597, 5.62], [9.482, 1.89, 15.24], [5.718, 0.02, 5.88], [2.946, 6.941, 5.53], [2.924, 5.396, 17.873], [8.463, 9.162, 17.907], [6.482, 9.18, 21.874], [8.207, 10.013, 15.969], [5.028, 7.448, 18.823], [6.479, 3.933, 21.875], [8.142, 2.484, 19.873], [8.232, 3.607, 23.686], [8.231, 8.858, 23.687], [4.729, 5.047, 22.169], [1.185, 5.597, 19.894], [1.189, 0.278, 20.015], [9.855, 1.32, 19.554], [9.98, 9.181, 21.87], [1.238, 1.165, 23.634], [8.23, 10.296, 22.16], [9.53, 5.999, 15.825], [3.187, 1.504, 19.608], [8.259, 3.75, 18.258], [9.983, 1.206, 21.679], [4.732, 1.165, 23.633], [2.978, 3.934, 21.876], [4.873, 2.374, 19.097], [8.311, 10.442, 19.885], [4.732, 10.295, 22.161], [6.45, 9.964, 18.052], [1.229, 3.605, 23.694], [7.722, 3.116, 14.174], [2.71, 8.345, 19.089], [6.481, 6.457, 21.684], [2.98, 7.711, 23.265], [8.278, 5.144, 20.026], [2.98, 2.458, 23.261], [1.261, 4.239, 17.945], [9.981, 2.46, 23.262], [0.411, 5.098, 12.306], [1.282, 9.557, 18.286], [1.226, 8.858, 23.688], [1.23, 5.046, 22.168], [9.791, 6.55, 19.579], [5.039, 4.997, 14.573], [2.983, 1.211, 21.673], [8.774, 4.069, 16.029], [3.172, 6.419, 19.494], [4.726, 3.605, 23.689], [6.471, 6.212, 19.476], [4.528, 9.297, 18.306], [9.984, 3.93, 21.875], [8.224, 1.168, 23.631], [10.35, 8.258, 18.819], [1.237, 6.418, 23.637], [1.229, 10.297, 22.16], [7.941, 7.61, 19.23], [2.985, 6.461, 21.681], [2.979, 9.185, 21.879], [9.98, 6.457, 21.684], [8.232, 6.417, 23.639], [10.129, 2.864, 18.263], [6.554, 1.244, 19.318], [6.479, 1.208, 21.675], [4.732, 8.855, 23.687], [6.482, 7.709, 23.266], [3.006, 0.269, 18.024], [6.708, 5.06, 17.896], [9.981, 7.713, 23.263], [4.732, 5.259, 20.114], [8.794, 7.592, 16.596], [6.479, 2.46, 23.259], [8.232, 5.047, 22.166], [4.731, 6.414, 23.643], [1.622, 8.802, 16.463], [4.749, 10.439, 20.033], [0.109, 1.755, 12.546], [1.465, 9.751, 12.27], [8.643, 3.009, 15.178], [5.665, 1.401, 14.532], [4.213, 5.336, 12.388], [4.049, 8.937, 16.284], [2.006, 2.981, 19.228], [2.774, 8.948, 15.782], [9.914, 5.415, 17.885], [3.991, 5.01, 13.766], [2.134, 3.552, 16.161], [0.927, 5.472, 15.607], [6.711, 5.91, 12.638], [10.011, 0.094, 17.906], [1.952, 4.582, 15.286], [5.679, 9.55, 14.459], [4.958, 3.662, 16.738], [7.072, 2.281, 17.613]]}, "structure_after_r2SCAN": {"cell_angstrom": [10.5, 10.5, 29.0], "elements": "O Si O Si O O O O O O Si O Si O O O O Si O Si O O O Si O O Si O O O O Si Si Si O O Si O Si O O O O O O O Si Si Si O Si O Si Si O Si O O O O Si O Si Si O O O O O O Si O O Hf O O O O O O O Hf O O Hf O O Hf Hf Hf Hf O O O O O Hf O O O O O Hf O Hf Hf Hf O Hf O Hf Hf O O O Hf O Hf Hf O O O O Hf O O O O O O Hf O O Hf O O Hf O O Hf Hf O O O Sr O B O O O O B O B O O Sr O B Sr Sr O", "tags": "100011000101101101011011100110011111000111001110001001111000010000000100112112122211122211122211212112212121122112112112212212222112221121122211111111111111111111", "positions_angstrom": [[1.163, 3.119, 10.515], [8.499, 0.38, 6.53], [6.005, 5.307, 8.122], [9.253, 5.872, 7.065], [6.497, 2.077, 12.09], [6.938, 3.541, 9.98], [2.183, 1.842, 8.31], [8.112, 10.235, 7.973], [0.698, 2.908, 6.39], [6.12, 9.1, 9.596], [9.8, 2.844, 7.237], [7.749, 6.05, 10.536], [1.027, 1.891, 9.408], [5.594, 0.103, 7.503], [2.327, 5.572, 10.533], [8.165, 0.464, 13.517], [1.512, 9.627, 7.979], [5.215, 8.586, 10.867], [10.091, 1.973, 8.574], [9.143, 6.394, 9.928], [4.463, 4.385, 9.893], [7.318, 10.379, 5.518], [8.935, 2.088, 11.107], [3.922, 5.645, 10.764], [5.938, 8.342, 12.276], [7.854, 5.862, 6.232], [1.434, 7.113, 6.215], [10.605, 10.026, 14.252], [2.277, 8.482, 9.958], [1.994, 0.681, 5.95], [9.397, 4.352, 7.603], [1.282, 9.017, 13.667], [9.183, 0.176, 14.807], [0.964, 4.747, 10.732], [9.128, 6.143, 13.716], [4.011, 9.798, 11.083], [5.011, 2.874, 6.315], [5.503, 6.865, 6.014], [4.252, 7.87, 6.022], [9.896, 7.258, 11.214], [2.804, 9.072, 14.266], [1.487, 0.634, 10.366], [9.069, 6.907, 8.328], [4.816, 9.271, 5.306], [0.764, 7.504, 13.483], [4.527, 7.117, 10.415], [7.407, 2.168, 10.716], [2.5, 8.381, 8.371], [2.096, 2.129, 6.706], [8.59, 2.023, 6.507], [2.396, 9.813, 10.864], [5.71, 4.23, 5.734], [5.738, 3.947, 8.998], [10.277, 6.516, 12.614], [10.298, 5.22, 9.771], [7.0, 1.716, 13.565], [2.861, 4.495, 13.929], [1.685, 7.072, 7.835], [0.053, 6.23, 6.097], [9.991, 10.393, 6.224], [1.025, 9.971, 6.449], [6.784, 1.039, 9.756], [6.66, 10.376, 8.685], [6.28, 5.552, 6.521], [3.852, 8.416, 7.489], [5.303, 1.534, 5.433], [3.381, 3.003, 6.281], [5.571, 2.79, 7.859], [1.128, 8.597, 5.62], [9.642, 1.743, 15.138], [5.718, 0.02, 5.88], [2.946, 6.941, 5.53], [3.224, 5.162, 17.653], [8.745, 8.967, 17.767], [6.798, 8.936, 21.651], [8.357, 9.815, 15.825], [5.319, 7.194, 18.584], [6.796, 3.689, 21.652], [8.442, 2.241, 19.672], [8.549, 3.363, 23.463], [8.548, 8.615, 23.464], [5.046, 4.804, 21.946], [1.495, 5.346, 19.678], [1.502, 0.044, 19.794], [10.174, 1.099, 19.332], [10.297, 8.938, 21.648], [1.555, 0.921, 23.411], [8.547, 10.052, 21.938], [9.82, 5.837, 15.686], [3.481, 1.253, 19.387], [8.552, 3.532, 18.082], [10.3, 0.963, 21.456], [5.049, 0.921, 23.41], [3.295, 3.69, 21.653], [5.169, 2.127, 18.882], [8.627, 10.21, 19.664], [5.049, 10.051, 21.938], [6.72, 9.725, 17.866], [1.546, 3.361, 23.471], [7.892, 3.007, 14.087], [3.01, 8.111, 18.89], [6.798, 6.214, 21.461], [3.297, 7.467, 23.042], [8.576, 4.909, 19.814], [3.297, 2.214, 23.038], [1.55, 4.025, 17.761], [10.298, 2.217, 23.039], [0.47, 5.053, 12.267], [1.574, 9.316, 18.077], [1.543, 8.614, 23.465], [1.547, 4.802, 21.945], [10.084, 6.339, 19.382], [5.218, 4.792, 14.414], [3.3, 0.967, 21.45], [9.029, 3.936, 15.881], [3.482, 6.176, 19.271], [5.043, 3.361, 23.466], [6.763, 5.975, 19.253], [4.804, 9.044, 18.103], [10.301, 3.686, 21.652], [8.54, 0.924, 23.408], [10.647, 8.071, 18.702], [1.554, 6.174, 23.414], [1.546, 10.054, 21.937], [8.237, 7.377, 19.041], [3.302, 6.217, 21.458], [3.296, 8.942, 21.656], [10.297, 6.213, 21.461], [8.549, 6.173, 23.416], [10.422, 2.657, 18.062], [6.845, 1.011, 19.106], [6.796, 0.964, 21.452], [5.049, 8.611, 23.464], [6.798, 7.465, 23.043], [3.299, 0.026, 17.792], [7.005, 4.828, 17.68], [10.298, 7.469, 23.04], [5.042, 5.019, 19.895], [9.133, 7.435, 16.462], [6.796, 2.216, 23.036], [8.549, 4.803, 21.943], [5.048, 6.171, 23.42], [1.889, 8.476, 16.286], [5.041, 10.198, 19.816], [0.142, 1.622, 12.462], [1.525, 9.703, 12.226], [8.835, 2.876, 15.062], [5.866, 1.317, 14.588], [4.35, 5.343, 12.302], [4.306, 8.67, 16.079], [2.296, 2.722, 19.004], [3.027, 8.705, 15.593], [10.214, 5.217, 17.707], [4.162, 4.843, 13.619], [2.414, 3.287, 15.984], [1.184, 5.205, 15.454], [6.81, 5.874, 12.623], [10.317, -0.116, 17.674], [2.196, 4.312, 15.118], [6.03, 9.435, 14.468], [5.265, 3.337, 16.48], [7.391, 2.042, 17.408]]}, "run_times": ["melt and quench of 2 cells with the learned potential PET-MAD, 64 runs (162 atoms): 2,868 to 6,389 s each on 4 vCPUs (AMD EPYC).", "r²SCAN relaxation, 128 runs (162 atoms): 114 to 1,656 s each on 16 vCPUs (AMD EPYC, Intel Xeon).", "HSE06 single point, 4 runs (162 atoms): 556 to 766 s each on 16 vCPUs (AMD EPYC, Intel Xeon)."]}